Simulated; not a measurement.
{"formula": "YCo2Rh2B4", "space_group": "P4_2mc", "property": "plasma frequency and Fermi velocity", "method": {"name": "r²SCAN", "program": "The DFT code and BoltzTraP2 26.3.1", "known_error": "In our tests on 28 metals, its plasma frequencies missed the measured ones by 13% in the median and were mostly too high, most of all in the magnets Fe and FeSn, at 1.7 and 2.6 times the measured."}, "notes": ["BoltzTraP2 interpolated the bands from 4577 irreducible k-points. The sums over the Fermi surface are at 300 K, without spin–orbit coupling. The plasma frequency is Drude's, unscreened. All electrons are taken to have one mean free path λ, which isn't calculated. Correlations that make electrons heavier are left out.", "These are the figures of the magnetic order that is given, and can change much with that order.", "The remaining notes are on the crystal's structure and ground state.", "r²SCAN puts the magnetic metals Cr, Fe and Co too low in energy beside many of their compounds, so one that has been made can seem unstable, most of all where that element is among its competing phases.", "r²SCAN can give a metal moments that are too large, or that the real one lacks, and can choose the wrong order."], "caution": "The crystal's structure or ground state is in some doubt; see the notes after the results.", "values": {"plasma_frequency_eV": 1.69, "rms_fermi_velocity_1e5_m_per_s": 2.1, "resistivity_times_mean_free_path_1e-16_ohm_m2": 43.1, "lowest_plasma_frequency_eV": 0.94, "highest_plasma_frequency_eV": 1.95, "resistivity_times_mean_free_path_along_best_axis_1e-16_ohm_m2": 34.4, "resistivity_times_mean_free_path_along_worst_axis_1e-16_ohm_m2": 88.2}, "structure": {"cell": {"a": 5.196, "c": 7.164}, "sites": [["Y", "2c", 0, 0.5, 0], ["Co", "4d", 0.2536, 0, 0.145], ["Rh", "4e", 0.2465, 0.5, 0.3674], ["B", "4d", 0.1642, 0, 0.851], ["B", "4e", 0.3162, 0.5, 0.6646]], "relaxed_in": "r²SCAN", "starting_structure": "a calculated one from the Materials Project"}, "ground_state": {"method": "r²SCAN", "program": "dft", "energy_above_hull_meV_per_atom": 81, "magnetic_order": "antiferromagnetic"}, "notes_on_the_results": {"notes": ["The plasma frequency is 1.95 eV in the ab plane and 0.94 along c, with a root mean square of 1.69. On their own k-mesh, these sums have 0.27 states per eV and atom at the Fermi level.", "The resistivity times λ is 34.4 × 10⁻¹⁶ Ω m² in the ab plane and 88.2 along c, with a harmonic mean of 43.1.", "The remaining notes are on the crystal's structure and ground state.", "In its magnetic order, a distortion shifts atoms by up to 0.03 Å, which is averaged out in the structure that is given."]}, "run_times": {"this_property": ["r²SCAN single point with band energies, 35 runs (36 atoms, 256 k-points, spin-polarised): from 58 s (bands at 34 k-points) to 18 min (bands at 306 k-points) on 16 vCPUs, summing to 3.7 h.", "BoltzTraP2, band interpolation and Boltzmann transport, 5 runs (36 atoms, 18 bands): from 5 s (34 irreducible k-points) to 23 s (1,549 irreducible k-points) on 4 vCPUs, summing to 44 s.", "BoltzTraP2, band interpolation and Boltzmann transport (36 atoms, 18 bands, 4,577 irreducible k-points): 78 s on 32 vCPUs (Intel Xeon).", "Together these used 60 vCPU-hours."]}}